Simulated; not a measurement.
{"formula": "Ra2InO3F", "space_group": "P4/nmm", "property": "spin–orbit splittings at the band edges", "method": {"name": "r²SCAN with spin–orbit coupling", "program": "dft", "known_error": "In our tests on 11 semiconductors with no atom heavier than tellurium, r²SCAN's split-off energies were typically 5% under the measured ones (in Carrier and Wei, arXiv:cond-mat/0403409), while its gaps are usually too narrow, and its spin splittings have had only one test against measurement (Sakano et al., arXiv:1205.3005)."}, "notes": ["The bands, and so the gap, were made self-consistent with spin–orbit coupling, with no atom moved.", "The crystal has an inversion, which with time reversal keeps every level twofold, so no band's spins are split.", "Coordinates of k are in the reciprocal axes of the conventional cell.", "The remaining notes are on the crystal's structure and ground state.", "Nearly all the compounds of Ra from which the hull is built are copies of like elements' compounds, so a missing competing phase is likelier than usual.", "The gap of an oxide of Zn, Cd, In or tetravalent Sn in r²SCAN is often half the real one."], "values": {"r²SCAN_gap_without_the_coupling_eV": 2.44, "r²SCAN_gap_with_the_coupling_eV": 2.44, "valence_top_at": "near k = (0.5, 0.5, 0.14)", "conduction_bottom_at": "Γ", "valence_spin_splitting_meV": 0, "valence_spin_splitting_coefficient_α_eV_Å": 0, "conduction_spin_splitting_meV": 0, "conduction_spin_splitting_coefficient_α_eV_Å": 0}, "structure": {"origin_choice": 2, "cell": {"a": 4.224, "c": 14.413}, "sites": [["Ra", "2c", 0.25, 0.25, 0.1024], ["Ra", "2c", 0.25, 0.25, 0.3804], ["In", "2c", 0.25, 0.25, 0.7674], ["O", "2c", 0.25, 0.25, 0.9141], ["O", "4f", 0.75, 0.25, 0.2571], ["F", "2c", 0.25, 0.25, 0.5782]], "relaxed_in": "r²SCAN", "starting_structure": "a guess, made by putting other elements into another crystal's structure, with its cell estimated from like compounds, by learned potentials and a fit to DFT's volumes"}, "ground_state": {"method": "r²SCAN", "program": "dft", "energy_above_hull_meV_per_atom": 0, "magnetic_order": "none"}, "notes_on_the_results": {"notes": ["Without the coupling, neither edge is a threefold level that lies clear of the other bands, so no split-off energy is given."]}, "run_times": {"this_property": ["r²SCAN+SOC single point with band energies (14 atoms, 32 k-points, with a search for the band edges over many further k-points): 6.0 min on 16 vCPUs (Intel Xeon)."]}}